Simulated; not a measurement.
{"formula": "Sn(SeO3)2", "space_group": "Pa-3", "property": "effective masses", "method": {"name": "r²SCAN without spin–orbit coupling or phonons, as the bare bands' conductivity masses, averaged over each edge's carriers at 300 K", "program": "The DFT code and BoltzTraP2 26.3.1", "known_error": "We have no test on bands as narrow as its holes', whose masses depend strongly on the functional, and whose real carriers often hop as small polarons, while in our tests the electrons' masses of 12 semiconductors were 8% off HSE06's."}, "notes": ["The distance to the next band is the least at one k-point, among the states within 0.1 eV of the edge.", "Coordinates of k are in the reciprocal axes of the conventional cell.", "The remaining notes are on the crystal's structure and ground state.", "The gap in r²SCAN is typically 20 to 30% too narrow, by our tests."], "values": {"electron_mass_mₑ": 0.44, "electron_density_of_states_mass_mₑ": 0.43, "effective_density_of_conduction_states_at_300_K_per_cm3": 7.1e+18, "conduction_bottom_at": "Γ", "distance_to_the_next_conduction_band_eV": 1.39, "hole_mass_mₑ": 11, "hole_density_of_states_mass_mₑ": 24, "effective_density_of_valence_states_at_300_K_per_cm3": 2.9e+21, "valence_top_at": "near k = (0.33, 0.33, 0.33)", "distance_to_the_next_valence_band_eV": 0.0}, "structure": {"cell": {"a": 8.226}, "sites": [["Sn", "4a", 0, 0, 0], ["Se", "8c", 0.3332, 0.3332, 0.3332], ["O", "24d", 0.0332, 0.7446, 0.465]], "relaxed_in": "r²SCAN", "starting_structure": "a calculated one from the Materials Project"}, "ground_state": {"method": "r²SCAN", "program": "dft", "energy_above_hull_meV_per_atom": 0, "magnetic_order": "none"}, "run_times": {"this_property": ["r²SCAN single point with band energies, 5 runs (36 atoms, 3×3×3 k-mesh): from 9 s (bands at 11 k-points) to 72 s (bands at 320 k-points) on 16 vCPUs (AMD EPYC), summing to 3.4 min.", "r²SCAN single point with band energies (36 atoms, 3×3×3 k-mesh, bands at 1 k-point): 15 s on 4 vCPUs (AMD EPYC).", "BoltzTraP2, band interpolation and Boltzmann transport (36 atoms, 13 bands, 165 irreducible k-points): 4 s on 4 vCPUs (Intel Xeon).", "Together these used 55 vCPU-minutes."]}}